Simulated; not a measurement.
{"formula": "NaH3Se2O6", "space_group": "P2_1/c", "property": "the gap's shift by zero-point motion and by warming, and its slope", "method": {"name": "the gap with temperature, starting from the crystal as relaxed in r²SCAN", "program": "VASP 6.6.1; our DFT code; the learned potential PET-OMAD; the learned potential PET-MAD", "settings": {"functional": "r2SCAN"}, "run_in": "r²SCAN", "in_general": "Second-order perturbation theory (Allen, Heine and Cardona, non-adiabatic) shifts the ground state's band edges by PBEsol's or r²SCAN's harmonic phonons, corrected for long polar waves. Thermal expansion comes from a learned potential, which relaxes the crystal itself, and its effect from the ground state's method. Anharmonicity, spin–orbit coupling and excitons are omitted. PBE's zero-point shifts mostly lie within 25% of measured ones (Miglio and others, 2020), and slopes are usually too gentle. A run that names no functional takes r²SCAN where the tool allows that for the crystal, and otherwise PBEsol. In our tests on 15 crystals, r²SCAN's zero-point shifts were 40% over measured ones at the median. PBEsol's shifts are ABINIT's or Quantum ESPRESSO 7.5's, with our own pseudopotentials. r²SCAN's are VASP's, from displaced supercells. Our scripts join the sums and work out α, the expansion, supercells' force constants and, outside ABINIT, the longest waves.", "caveats": ["In the real crystal, each H lies in one of two places at random. Here a third of them lie midway between those places, and the rest in one of them."]}, "values": {"zero-point_shift_of_the_gap_with_r²SCAN's_phonons_in_meV": null, "shift_of_the_gap_at_300_K_from_the_static_crystal's_with_r²SCAN's_phonons_in_meV": null, "change_of_the_gap_with_temperature_near_300_K_with_r²SCAN's_phonons_in_meV/K": null, "change_of_the_gap_with_temperature_near_300_K_at_a_fixed_lattice_with_r²SCAN's_phonons_in_meV/K": null, "zero-point_shift_of_the_gap_at_a_fixed_lattice_with_r²SCAN's_phonons_in_meV": null, "shift_of_the_gap_at_300_K_at_a_fixed_lattice_with_r²SCAN's_phonons_in_meV": null, "band_gap_at_300_K_with_r²SCAN's_phonons_in_eV": null, "Fröhlich_coupling_α_of_the_more_strongly_coupled_carrier_with_r²SCAN's_phonons": null}, "structure": {"cell": {"a": 5.804, "b": 4.853, "c": 11.564, "beta": 118.19}, "sites": [["Na", "2a", 0, 0, 0], ["H", "2b", 0.5, 0, 0], ["H", "4e", 0.2774, 0.0424, 0.6653], ["Se", "4e", 0.3274, 0.6195, 0.832], ["O", "4e", 0.1463, 0.7089, 0.1936], ["O", "4e", 0.332, 0.6741, 0.4531], ["O", "4e", 0.3519, 0.2099, 0.6415]], "relaxed_in": "r²SCAN", "starting_structure": "a calculated one from the Materials Cloud three-dimensional crystals database, as copied in the data set Massive Atomic Diversity"}, "notes_on_the_results": {"notes": ["The gap with temperature, by the non-adiabatic theory of Allen, Heine and Cardona in VASP, with r²SCAN's electrons and harmonic phonons in the ground state's own cell: no result. In r²SCAN it has an imaginary phonon, of 46i meV, away from Γ, so there are no harmonic vibrations to average over. That phonon's wave vector is (0.5, 0.25, 0), in the reciprocal axes of the printed cell."]}, "run_times": {"this_calculation": ["Our DFT code, r²SCAN single point (24 atoms, 36 k-points): 7 s on 4 vCPUs (AMD EPYC).", "Our DFT code, r²SCAN DFPT permittivity and Born charges with their ground state (24 atoms, 36 k-points, further k-points of its own for the field's response): 28 s on 16 vCPUs (Intel Xeon).", "The learned potential PET-OMAD, relaxation, and quasi-harmonic phonons in supercells (24-atom unit cell): 3.7 min on 16 vCPUs (AMD EPYC).", "The learned potential PET-MAD, relaxation, and quasi-harmonic phonons in supercells (24-atom unit cell): 6.2 min on 16 vCPUs (AMD EPYC)."]}}